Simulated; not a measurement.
{"formula": "Ba2YAlSe5", "space_group": "P-1", "property": "point defect", "of": {"defect": "Y vacancy"}, "method": {"name": "r²SCAN+rVV10 supercell at one k-point, searched from several starting structures in PBEsol, corrected for its size, and set against HSE06's band edges", "program": "VASP 6.6.1, with our DFT code for the band edges and the permittivity, and pydefect 0.10.1 for the correction", "known_error": "This sort of defect wasn't checked systematically, but donors' levels deeper than 0.1 eV were 0.4 eV from measured ones on average, and anion vacancies' 0.6 eV, and localised holes were up to 0.8 eV too deep; formation energies were 0.5 eV off for Schottky and Frenkel pairs, nearly all in halides, and a like calculation of neutral oxygen vacancies was 0.8 eV off."}, "notes": ["Charges from +3 to −3 were calculated, in a supercell of 54 atoms whose images lie 10.6 Å apart. There, at one mean-value k-point, away from Γ, VASP relaxed 61 defect structures with PBEsol, and then, with r²SCAN+rVV10, the best at each charge that the defect held. A relaxation stops, often at its first step in the second functional, once it is predicted to gain under 4 meV more in the first or 8 meV in the second, and that gain is counted. One that runs out of steps may have up to 50 meV left. The size correction (after Kumagai and Oba) uses a static permittivity of 11.5 to 12.5 by axis.", "At a charge of −1 or above, the vacancy's holes can bond the anions around it in many ways. So further starting structures brought those anions together, or moved one towards the empty site. The most promising new structures, if any, were also relaxed in r²SCAN+rVV10, and count where it finds them clearly lower. A still lower one isn't ruled out.", "The remaining notes are on the crystal's structure and ground state.", "The gap in r²SCAN+rVV10 is typically 20 to 30% too narrow, by our tests."], "caution": "Some of these results are doubtful; see the notes after them.", "values": {"host_band_gap_eV": 2.53, "stable_charges": [1, -1, -2, -3], "transition_levels": [{"charges": "+1/-1", "above_valence_band_eV": 0.95, "below_conduction_band_eV": 1.59}, {"charges": "-1/-2", "above_valence_band_eV": null, "below_conduction_band_eV": null}, {"charges": "-2/-3", "above_valence_band_eV": 1.58, "below_conduction_band_eV": 0.95, "kind": "hole localised at the defect"}], "formation_energy_with_fermi_level_at_valence_band_top_eV": {"+3": 1.38, "+1": 1.27, "0": 2.37, "-1": 3.17, "-2": 4.2, "-3": 5.78}, "formation_energy_with_fermi_level_in_mid_gap_eV": 1.67, "growth_for_these_energies": {"favours_the_defect": "most", "chemical_potentials_from_elements_at_0_K_eV": {"Y": -5.59}, "in_equilibrium_with": ["solid BaAl₂Se₄ from the Materials Project", "solid BaSe₃ from the Materials Project", "solid Ba₂AlSe₄ (structure by analogy)"]}, "opposite_growth": {"chemical_potentials_from_elements_at_0_K_eV": {"Y": -2.67}, "in_equilibrium_with": ["elemental Al", "solid Ba₅Al₂Se₈ (structure by analogy)", "solid BaY₂Se₄ from the Materials Project"], "adds_to_formation_energy_eV": 2.92}, "unpaired_electrons": {"+1": 0, "-1": 0, "-2": 1, "-3": 0}, "capture_of_a_carrier": {"charge_before": 1, "captures": "electron", "zero_phonon_line_eV": 1.43, "relaxation_energy_eV": 1.03, "mean_phonon_energy_meV": 17, "huang_rhys_factor": 61.4, "classical_barrier_to_nonradiative_capture_eV": 0.04, "emission_peak_if_radiative_eV": null, "emission_width_at_300_K_eV": null}}, "structure": {"cell": {"a": 7.293, "b": 8.683, "c": 9.424, "alpha": 103.57, "beta": 102.9, "gamma": 107.46}, "sites": [["Ba", "2i", 0.1308, 0.4759, 0.2893], ["Ba", "2i", 0.1627, 0.991, 0.2951], ["Y", "2i", 0.4977, 0.2295, 0.998], ["Al", "2i", 0.3044, 0.3717, 0.6899], ["Se", "2i", 0.008, 0.7582, 0.5057], ["Se", "2i", 0.2037, 0.9108, 0.9453], ["Se", "2i", 0.2117, 0.4076, 0.9252], ["Se", "2i", 0.4815, 0.6499, 0.6876], ["Se", "2i", 0.488, 0.1866, 0.6852]], "relaxed_in": "r²SCAN+rVV10", "starting_structure": "a guess, made by putting other elements into another crystal's structure, and relaxing or resizing it with learned potentials"}, "ground_state": {"method": "r²SCAN+rVV10", "program": "our DFT code", "energy_above_hull_meV_per_atom": 0, "magnetic_order": "none"}, "notes_on_the_results": {"notes": ["Aligned by the mean electrostatic potential, HSE06's valence-band top lies 0.30 eV below r²SCAN+rVV10's, and its conduction-band bottom 0.17 eV above r²SCAN+rVV10's, whose gap is 2.06 eV with the supercell's settings. Unless it is said below, a deep level stays put while those edges move, so its depth changes by that edge's shift.", "The level (+1/−1) takes more than one electron at once (negative U), and there the charge 0 lies 0.15 eV higher. The level (−1/−2) isn't settled, since if the localised hole comes out too deep, it comes out too near the valence band. The crossing (−1/−3) doesn't depend on that, and lies 1.31 eV above the valence-band top. At the level (−2/−3) the hole is localised on a single Se (one with 3 Ba and 1 Y neighbours). Its energy is taken from the orbital that it empties, in the distorted cell with that orbital filled, since r²SCAN would spread it out, and moves with the valence-band top from r²SCAN to HSE06.", "At a charge of −3, its 6 nearest Se (at first 2.80 to 3.03 Å away) move about 0.15 Å outwards. At a charge of −1, its 6 nearest Se (at first 2.80 to 3.03 Å away) move by up to 0.9 Å outwards and 0.1 Å inwards, and two Se have formed a bond of 2.42 Å. At a charge of +1, one Se atom nearby moves 2.4 Å, into the empty site, and then has 2 Se at 2.42 to 2.48 Å. At a charge of −2 the defect has the localised hole. 55% of its orbital is on one Se, with 20% on another Se nearby. The first Se's bond to Y, of 2.68 Å, lengthens by 0.17 Å, and its 3 bonds to Ba, of 3.21 to 3.32 Å, lengthen by between 0.00 and 0.15 Å. The Se moves 0.26 Å relative to those neighbours.", "At a charge of +3 it or the atoms near it can rearrange, but the best such structure that was found misses being stable by 0.11 eV where it comes nearest: one Se atom nearby moves 3.1 Å, into the empty site, and then has 4 Se at 2.44 to 2.73 Å.", "At a charge of +1 the defect can capture an electron from the conduction-band bottom, which frees 1.43 eV. The atoms then move, by 7.8 amu^½ Å in mass-weighted distance, and give 1.03 eV to phonons, so the emission peaks at 0.40 eV. Of that relaxation, 0.16 eV is the correction for the cell's size, mostly for the ions' polarisation beyond it. The motion and its forces are only those within the cell. By the forces that set off that motion, the phonons' mean energy is 17 meV, and so the Huang–Rhys factor is 61. That makes the band 0.31 eV wide at half its height in the cold, and 0.55 eV at 300 K. The two states' parabolas cross 0.04 eV up, which is the classical barrier to capture without light. Any error in HSE06's gap passes into these energies. This capture is at the level (+1/0), 1.10 eV above the valence-band top and 1.43 eV below the conduction-band bottom. That isn't among the levels above, since the state at a charge of 0 misses being stable by 0.15 eV where it comes nearest. In that state, with one unpaired electron and 74% of the atoms' spin on two Se, one Se atom nearby moves 2.4 Å, into the empty site, and then has 1 Se at 2.41 Å. Stiff modes rule the phonons' mean energy, so the Huang–Rhys factor is a lower bound. By these energies so much of what the capture frees goes to phonons that it would hardly give light, so its peak and width are only for information. In our tests in GaN, this method's emission peaks were 0.15 to 0.9 eV too low.", "These numbers aren't settled, and are only for information. Counted from the valence-band top, the runs put the level (−1/−2) at 1.03 eV.", "With the Fermi level less than 0.60 eV below the conduction-band bottom its energy is below zero, so it would form until it had pushed the Fermi level back.", "The size correction reaches 1.6 eV, so the energy at a charge of −3 is less sure. The charge −2 is stable by only 0.27 eV, which is within this method's error, so it may not be stable at all. Only the nearest neighbours are listed, so longer bonds may be left out. HSE06 often makes so wide a gap too narrow, by a few tenths of an eV or, in the widest, by over 2 eV, so levels may lie further from one edge or both than is given, and one just inside the true gap may be missed. The edges' error also passes into the formation energies of charged states, and of those with a shallow or localised carrier."]}, "run_times": {"this_property": ["Our DFT code, r²SCAN single point (18 atoms, 24 k-points): 19 s on 4 vCPUs (AMD EPYC).", "Our DFT code, r²SCAN single point (18 atoms, 80 k-points): 17 s on 16 vCPUs (AMD EPYC).", "Our DFT code, r²SCAN single point with band energies, 3 runs (18 atoms, 24 k-points): from 10 s (bands at 14 k-points) to 22 s (bands at 93 k-points) on 16 vCPUs (AMD EPYC), summing to 44 s.", "Our DFT code, HSE06 single point with band energies (18 atoms, 24 k-points, bands at 1 k-point): 3.9 min on 32 vCPUs (Intel Xeon).", "Our DFT code, r²SCAN single point with band energies (18 atoms, 36 k-points, bands at 4 k-points): 8 s on 16 vCPUs (AMD EPYC).", "Our DFT code, r²SCAN DFPT Γ-point phonons, permittivity and Born charges with their ground state (18 atoms, 36 k-points, further k-points of its own for the field's response): 94 s on 16 vCPUs (AMD EPYC).", "pydefect, finite-size charge corrections, 74 runs: 1 to 6 s each on 4 vCPUs, summing to 3.3 min.", "Its runs, timed or not, include those on the perfect crystal, and any on an element, but not those behind its hull of competing phases."]}}